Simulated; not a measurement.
{"formula": "HfNBr", "space_group": "Pmmn", "property": "Seebeck coefficient against doping and temperature", "of": {"carriers": "holes"}, "method": {"name": "Boltzmann equation at a constant relaxation time, on r²SCAN's bands with spin–orbit coupling and without rVV10", "program": "The DFT code and BoltzTraP2 26.3.1", "known_error": "In our only tests with gaps over 1 eV in r²SCAN, on three oxides and TiCoSb, whose gaps reach 2.2 eV, it fell short of all 14 measured coefficients, typically by a third. Our checks add no k-points between the lines that a note describes, so a value can occasionally be off by several times what they show, above all where many bands cross near an edge, as in a supercell."}, "notes": ["Each mass is that of one parabolic band with as many holes and the same conductivity or Seebeck coefficient.", "While one sign of carrier conducts, the coefficient depends on how the relaxation time changes with energy, and not on its length. The second set of values has scattering in proportion to the density of states, which in doped crystals missed measurements by more, nearly always falling short, and sometimes had the wrong sign.", "The highest power factor is sought among the dopings of 10¹⁷ to 10²¹ per cm³ that give the coefficient the carriers' own sign, and leave the Fermi level within 0.5 eV of the gap.", "Doping only moves the Fermi level in the static crystal's bands, which is crude at 10²¹ per cm³. Phonon drag and polarons are left out, and whether the crystal can be so doped or so heated isn't calculated.", "The remaining notes are on the crystal's structure and ground state.", "A real form can lie above another if it is made at high pressure or temperature. DFT can also misrank two forms, as r²SCAN puts rutile above anatase, and hcp Co above bcc.", "The gap in r²SCAN+rVV10 is typically 20 to 30% too narrow, by our tests."], "caution": "Some of these results are doubtful; see the notes after them.", "structure": {"origin_choice": 2, "cell": {"a": 3.558, "b": 4.099, "c": 8.638}, "sites": [["Hf", "2a", 0.25, 0.25, 0.0998], ["N", "2b", 0.25, 0.75, 0.0354], ["Br", "2b", 0.25, 0.75, 0.6605]], "relaxed_in": "r²SCAN+rVV10", "starting_structure": "a measured one from the Crystallography Open Database"}, "values": {"net_doping_per_cm3": [1e+18, 1e+19, 1e+20, 1e+21], "seebeck_coefficient_microvolt_per_K": {"300 K": [511, 313, 121, 16], "600 K": [573, 375, 179, 41], "900 K": [612, 414, 217, 75]}, "seebeck_coefficient_with_scattering_by_density_of_states_microvolt_per_K": {"300 K": [497, 300, 114, 3], "600 K": [561, 362, 166, 5], "900 K": [593, 395, 197, 15]}, "seebeck_coefficient_by_axis_microvolt_per_K": {"a": {"300 K": [509, 311, 119, 9], "600 K": [569, 371, 174, 21], "900 K": [603, 405, 207, 39]}, "b": {"300 K": [514, 316, 124, 23], "600 K": [579, 381, 186, 59], "900 K": [624, 426, 231, 104]}, "c": {"300 K": [434, 236, 53, 2], "600 K": [502, 304, 114, null], "900 K": [556, 359, 173, null]}}, "conductivity_over_relaxation_time_1e18_per_ohm_m_s": {"300 K": [0.043, 0.43, 4.2, 29], "600 K": [0.041, 0.4, 3.9, 29], "900 K": [0.038, 0.38, 3.7, 28]}, "conductivity_over_relaxation_time_by_axis_1e18_per_ohm_m_s": {"a": {"300 K": [0.077, 0.77, 7.3, 42], "600 K": [0.071, 0.7, 6.8, 40], "900 K": [0.064, 0.64, 6.2, 38]}, "b": {"300 K": [0.052, 0.52, 5.1, 45], "600 K": [0.051, 0.51, 5.0, 46], "900 K": [0.05, 0.5, 4.9, 47]}, "c": {"300 K": [0.00043, 0.004, 0.021, 0.044], "600 K": [0.00022, 0.0021, 0.015, 0.052], "900 K": [0.00015, 0.0015, 0.012, null]}}, "fermi_level_below_the_valence_band_top_eV": {"300 K": [-0.09, -0.03, 0.05, 0.39], "600 K": [-0.23, -0.11, 0.03, 0.38], "900 K": [-0.39, -0.21, -0.01, 0.36]}, "conductivity_mass_in_electron_masses": {"300 K": [0.65, 0.65, 0.68, 0.97], "600 K": [0.69, 0.7, 0.72, 0.98], "900 K": [0.74, 0.74, 0.76, 0.99]}, "seebeck_mass_in_electron_masses": {"300 K": [1.1, 1.1, 0.98, 0.54], "600 K": [0.93, 0.92, 0.86, 0.69], "900 K": [0.84, 0.83, 0.8, 0.86]}, "highest_power_factor_over_relaxation_time_1e10_W_per_m_K2_s": {"300 K": 6.6, "600 K": 13, "900 K": 19}, "doping_at_that_power_factor_per_cm3": {"300 K": 6e+19, "600 K": 1e+20, "900 K": 2e+20}, "seebeck_coefficient_at_that_power_factor_microvolt_per_K": {"300 K": 167, "600 K": 172, "900 K": 170}, "gap_of_these_bands_eV": 2.53}, "ground_state": {"method": "r²SCAN+rVV10", "program": "dft", "energy_above_hull_meV_per_atom": 22, "magnetic_order": "none"}, "notes_on_the_results": {"notes": ["The bands have a gap of 2.53 eV, against a gap of 2.52 eV without spin–orbit coupling.", "Within 0.3 eV of their top, the valence bands have maxima at Γ (one valley).", "The sums count the calculated bands' states within 1.2 eV of the band edges, with BoltzTraP2's limit on the Fermi function's argument (fd._FD_XMAX) set to 60. For the second set, our script finds the mean squared velocity at each energy in bins of 0.005 meV, on up to eight randomly shifted k-meshes.", "BoltzTraP2 interpolated the bands from 271 k-points that symmetry leaves distinct, and misses further points near the edges by about 1 meV. The crystal's lattice planes lie up to 8.6 Å apart, so each k-point near a band edge was put on a line of 12 across the zone, at right angles to those planes. As a check, the sums were repeated with lines of half as many, and with a Fourier series that is smoother from one line to the next, each time with other random shifts. That changes the given tables of Seebeck coefficients and conductivities by 4% or less, with a coefficient's size taken as at least 86 μV/K and at most 500. Any that it changes by over 5%, or doesn't give, is null, as is an axis's coefficient wherever its conductivity is. So is any mass or power factor that rests on one, or itself changes by over 10%, or whose best doping isn't settled.", "The values without an axis are for grains of all orientations side by side. It can conduct under 5% as well along c as it does at best, so the coefficient there is of little use.", "The remaining notes are on the crystal's structure and ground state.", "The crystal lies 22 meV per atom above another structure of this formula, one from the Materials Project in space group R-3m."]}, "run_times": {"this_property": ["r²SCAN single point, 2 runs (6 atoms): 7 s (80 k-points) and 8 s (336 k-points) on 4 vCPUs (AMD EPYC).", "r²SCAN single point with band energies, 2 runs (6 atoms, 80 k-points): 5 s (bands at 5 k-points) and 11 s (bands at 100 k-points) on 4 vCPUs (AMD EPYC).", "r²SCAN+SOC single point with band energies, 3 runs (6 atoms, 80 k-points): from 10 s (bands at 52 k-points) to 18 s (bands at 72 k-points) on 16 vCPUs (Intel Xeon), summing to 42 s.", "r²SCAN+SOC single point with band energies (6 atoms, 80 k-points, bands at 92 k-points): 57 s on 4 vCPUs (Intel Xeon).", "BoltzTraP2, band interpolation and Boltzmann transport, 3 runs (6 atoms, 4 bands): from 10 s to 13 s (both of those: 271 irreducible k-points) on 4 vCPUs (AMD EPYC), summing to 34 s.", "BoltzTraP2, band interpolation and search for valleys (6 atoms, 4 bands, 185 irreducible k-points): 2 s on 4 vCPUs (AMD EPYC).", "Together these used 19 vCPU-minutes."]}}